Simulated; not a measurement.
{"formula": "KY(TeO3)2", "space_group": "Pnma", "property": "the gap, split-off energies, and Rashba and valley splittings of an insulator", "method": {"name": "a study of the band edges with spin–orbit coupling, starting from the crystal as relaxed in r²SCAN", "program": "dft", "settings": {"functional": "r2SCAN"}, "run_in": "r²SCAN with spin–orbit coupling", "as_run": ["The DFT code calculated the crystal again in r²SCAN with spin–orbit coupling, self-consistently and with no atom moved."], "in_general": "The DFT code finds the band edges self-consistently with spin–orbit coupling, on the ground state's structure. A Rashba or other linear coefficient is half the slope at which the spins' branches part, from where time reversal joins them. In r²SCAN, split-off energies lie typically 5% under the measurements in Carrier and Wei (arXiv:cond-mat/0403409). One giant Rashba splitting matches Sakano's photoemission (arXiv:1205.3005). The gaps are too narrow. The DFT code gives the levels and spins. Our own scripts take their differences and slopes, and take the crystal field out of a split-off energy by Hopfield's model."}, "notes": ["The DFT code calculated the crystal again in r²SCAN with spin–orbit coupling, self-consistently and with no atom moved.", "The crystal has an inversion, which with time reversal keeps every level twofold, so no band's spins are split."], "structure": {"cell": {"a": 13.617, "b": 6.013, "c": 8.601}, "sites": [["K", "4c", 0.1277, 0.25, 0.002], ["Y", "4c", 0.4086, 0.25, 0.7882], ["Te", "4c", 0.1975, 0.25, 0.5055], ["Te", "4c", 0.4205, 0.25, 0.2205], ["O", "4c", 0.3318, 0.25, 0.5534], ["O", "4c", 0.4791, 0.25, 0.0242], ["O", "8d", 0.0099, 0.5135, 0.8065], ["O", "8d", 0.2012, 0.0106, 0.368]], "relaxed_in": "r²SCAN", "starting_structure": "a measured one from the Crystallography Open Database"}, "values": {"band_gap_with_spin–orbit_coupling_in_r²SCAN_in_eV": 3.44, "split-off_energy_of_the_valence_edge_in_r²SCAN_in_eV": null, "spin_splitting_at_the_valence_edge_in_r²SCAN_in_meV": 0, "linear_coefficient_of_the_valence_edge's_spin_splitting_in_r²SCAN_in_eV_Å": 0, "share_of_Rashba's_pattern_in_the_valence_edge's_spins_in_r²SCAN_in_%": 0, "share_of_the_valence_edge's_spins_on_one_axis_in_r²SCAN_in_%": null, "overall_share_of_the_valence_edge's_spins_on_one_axis_in_r²SCAN_in_%": null, "split-off_energy_of_the_conduction_edge_in_r²SCAN_in_eV": null, "spin_splitting_at_the_conduction_edge_in_r²SCAN_in_meV": 0, "linear_coefficient_of_the_conduction_edge's_spin_splitting_in_r²SCAN_in_eV_Å": 0, "share_of_Rashba's_pattern_in_the_conduction_edge's_spins_in_r²SCAN_in_%": 0, "share_of_the_conduction_edge's_spins_on_one_axis_in_r²SCAN_in_%": null, "overall_share_of_the_conduction_edge's_spins_on_one_axis_in_r²SCAN_in_%": null, "valley_splitting_of_the_valence_edge_in_r²SCAN_in_meV": 0}, "notes_on_the_results": {"notes": ["Band gap with the coupling: 3.44 eV, direct, at Γ, against 3.45 eV without it.", "Without the coupling, neither edge is a threefold level that lies clear of the other bands, so no split-off energy is given."]}, "run_times": {"this_calculation": ["r²SCAN+SOC single point with band energies (40 atoms, 18 k-points, with a search for the band edges over many further k-points): 2.7 min on 16 vCPUs (Intel Xeon)."]}}